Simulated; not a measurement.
{"formula": "Na2GaMoF8", "space_group": "Cmmm", "property": "effective masses", "method": {"name": "r²SCAN+U without spin–orbit coupling or phonons, as the bare bands' conductivity masses, averaged over each edge's carriers at 300 K", "program": "The DFT code and BoltzTraP2 26.3.1"}, "notes": ["A carrier's mass is the harmonic mean over directions.", "The distance to the next band is the least at one k-point, among the states within 0.1 eV of the edge.", "A density-of-states mass is that of one band with both spins which would hold as many carriers.", "The moments are held in their order, which a real crystal may have lost at 300 K. Another order, even of nearly the same energy, can halve or double a heavy mass.", "Values are capped at 50 mₑ. A heavier mass is only rough, and the interpolation's noise can make it far too light.", "These masses can depend strongly on the U, and with the same U two codes differed by a quarter in one of our tests. Real carriers in such a crystal may hop as small polarons, which are left out.", "The remaining notes are on the crystal's structure and ground state.", "The gap in r²SCAN+U may be too narrow, but a U on Mo or W can also open a gap in a crystal that is really a metal.", "r²SCAN+U can choose the wrong magnetic order, or give one to a crystal that really has none."], "caution": "Some of these results are doubtful; see the notes after them.", "structure": {"cell": {"a": 6.929, "b": 7.147, "c": 6.398}, "sites": [["Na", "4k", 0, 0, 0.2415], ["Ga", "2b", 0.5, 0, 0], ["Mo", "2c", 0.5, 0, 0.5], ["F", "4g", 0.2363, 0, 0], ["F", "4h", 0.2088, 0, 0.5], ["F", "8n", 0, 0.3243, 0.2346]], "relaxed_in": "r²SCAN+U (U = 2.7 eV on Mo)", "starting_structure": "a calculated one from the Alexandria database"}, "values": {"electron_mass_mₑ": 0.94, "electron_masses_by_direction_mₑ": {"along c": 0.7, "along b": 1.1, "along a": 1.2}, "electron_density_of_states_mass_mₑ": 0.58, "effective_density_of_conduction_states_at_300_K_per_cm3": 1.1e+19, "conduction_bottom_at": "Γ", "distance_to_the_next_conduction_band_of_its_spin_eV": 1.12, "distance_to_the_conduction_bottom_of_the_other_spin_eV": 0.26, "hole_mass_mₑ": 17, "hole_masses_by_direction_mₑ": {"along a": 9.0, "along b": 19, "along c": "over 50"}, "hole_density_of_states_mass_mₑ": 12, "effective_density_of_valence_states_at_300_K_per_cm3": 1e+21, "valence_top_at": "Γ", "distance_to_the_next_valence_band_of_its_spin_eV": 0.0, "distance_to_the_valence_top_of_the_other_spin_eV": 2.83}, "ground_state": {"method": "r²SCAN+U", "program": "dft", "energy_above_hull_meV_per_atom": 25, "magnetic_order": "ferromagnetic", "kind_of_order_is_decided_in_this_method": false}, "notes_on_the_results": {"notes": ["Holes, whose edge lies at Γ: 8.97 mₑ along a, 19.3 along b and 79 along c, with a harmonic mean of 17.0. Their density-of-states mass, that of one band with both spins which would hold as many carriers as all their valleys do, is 12.0 mₑ. At the edge's own wavevector, the next band of its spin lies 0.01 eV lower. Among the states within 0.1 eV of the edge, that vertical distance falls to zero. The other spin's edge lies about 2.83 eV lower.", "The remaining notes are on the crystal's structure and ground state.", "The magnetic order is undecided, since the lowest states are too close to rank with confidence.", "The gap depends on the order: in r²SCAN+U and on the same k-points, another state, with opposed spins and no net moment, has a gap that is 0.11 eV wider."], "on_the_method": {"known_error": "We have no test on magnets or on bands as narrow as its holes', whose masses depend strongly on the functional and the U, and whose real carriers often hop as small polarons."}}, "run_times": {"this_property": ["r²SCAN+U single point with band energies, 5 runs (12 atoms, 256 k-points, spin-polarised): from 8 s (bands at 75 k-points) to 28 s (bands at 320 k-points) on 16 vCPUs, summing to 86 s.", "BoltzTraP2, band interpolation and Boltzmann transport (12 atoms, 4 bands, 301 irreducible k-points): 7 s on 4 vCPUs (AMD EPYC).", "Together these used 23 vCPU-minutes."]}}